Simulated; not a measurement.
{"formula": "Y3SbO7", "space_group": "Cmcm", "property": "Seebeck coefficient against doping and temperature", "of": {"carriers": "electrons"}, "method": {"name": "Boltzmann equation at a constant relaxation time, on r²SCAN's bands with spin–orbit coupling", "program": "The DFT code and BoltzTraP2 26.3.1"}, "notes": ["BoltzTraP2 interpolated the bands from 146 k-points that symmetry leaves distinct, and misses further points near the edges by about 1 meV.", "Each mass is that of one parabolic band with as many electrons and the same conductivity or Seebeck coefficient.", "The values without an axis are for grains of all orientations side by side.", "While one sign of carrier conducts, the coefficient depends on how the relaxation time changes with energy, and not on its length. The second set of values has scattering in proportion to the density of states, which in doped crystals missed measurements by more, nearly always falling short, and sometimes had the wrong sign.", "The highest power factor is sought among the dopings of 10¹⁷ to 10²¹ per cm³ that give the coefficient the carriers' own sign, and leave the Fermi level within 0.5 eV of the gap.", "Doping only moves the Fermi level in the static crystal's bands, which is crude at 10²¹ per cm³. Phonon drag and polarons are left out, and whether the crystal can be so doped or so heated isn't calculated.", "The remaining notes are on the crystal's structure and ground state.", "The gap in r²SCAN is typically 20 to 30% too narrow, by our tests."], "caution": "Some of these results are doubtful; see the notes after them.", "values": {"net_doping_per_cm3": [1e+18, 1e+19, 1e+20, 1e+21], "seebeck_coefficient_microvolt_per_K": {"300 K": [-423, -231, -79, -21], "600 K": [-515, -319, -142, -40], "900 K": [-570, -373, -187, -56]}, "seebeck_coefficient_with_scattering_by_density_of_states_microvolt_per_K": {"300 K": [-370, -183, -48, -1], "600 K": [-460, -265, -94, -2], "900 K": [-511, -315, -131, -5]}, "seebeck_coefficient_by_axis_microvolt_per_K": {"a": {"300 K": [-423, -231, -80, -20], "600 K": [-516, -320, -142, -40], "900 K": [-572, -375, -188, -56]}, "b": {"300 K": [-422, -230, -79, -17], "600 K": [-514, -318, -140, -33], "900 K": [-568, -371, -185, -47]}, "c": {"300 K": [-422, -230, -79, -24], "600 K": [-515, -319, -141, -45], "900 K": [-571, -374, -189, -64]}}, "conductivity_over_relaxation_time_1e18_per_ohm_m_s": {"300 K": [0.047, 0.46, 4.3, 29], "600 K": [0.044, 0.43, 4.1, 28], "900 K": [0.04, 0.4, 3.8, 27]}, "conductivity_over_relaxation_time_by_axis_1e18_per_ohm_m_s": {"a": {"300 K": [0.049, 0.49, 4.6, 31], "600 K": [0.046, 0.46, 4.3, 30], "900 K": [0.043, 0.43, 4.1, 29]}, "b": {"300 K": [0.045, 0.44, 4.1, 26], "600 K": [0.042, 0.41, 3.9, 25], "900 K": [0.038, 0.38, 3.6, 23]}, "c": {"300 K": [0.046, 0.46, 4.2, 30], "600 K": [0.043, 0.43, 4.0, 29], "900 K": [0.04, 0.4, 3.8, 28]}}, "fermi_level_above_the_conduction_band_bottom_eV": {"300 K": [-0.06, 0.0, 0.12, 0.49], "600 K": [-0.18, -0.06, 0.1, 0.48], "900 K": [-0.32, -0.14, 0.07, 0.46]}, "conductivity_mass_in_electron_masses": {"300 K": [0.6, 0.61, 0.66, 0.97], "600 K": [0.65, 0.65, 0.69, 1.0], "900 K": [0.7, 0.7, 0.74, 1.1]}, "seebeck_mass_in_electron_masses": {"300 K": [0.58, 0.58, 0.59, 0.69], "600 K": [0.59, 0.59, 0.6, 0.66], "900 K": [0.61, 0.61, 0.62, 0.63]}, "highest_power_factor_over_relaxation_time_1e10_W_per_m_K2_s": {"300 K": 3.0, "600 K": 8.2, "900 K": 14}, "doping_at_that_power_factor_per_cm3": {"300 K": 4e+19, "600 K": 1e+20, "900 K": 2e+20}, "seebeck_coefficient_at_that_power_factor_microvolt_per_K": {"300 K": -135, "600 K": -139, "900 K": -145}, "gap_of_these_bands_eV": 3.84}, "structure": {"cell": {"a": 7.422, "b": 10.495, "c": 7.462}, "sites": [["Y", "4a", 0, 0, 0], ["Y", "8g", 0.2343, 0.2656, 0.25], ["Sb", "4b", 0, 0.5, 0], ["O", "4c", 0, 0.1376, 0.25], ["O", "4c", 0, 0.4322, 0.25], ["O", "4c", 0, 0.8703, 0.25], ["O", "16h", 0.1959, 0.3755, 0.5299]], "relaxed_in": "r²SCAN", "starting_structure": "a calculated one from the Materials Project"}, "ground_state": {"method": "r²SCAN", "program": "dft", "energy_above_hull_meV_per_atom": 0, "magnetic_order": "none"}, "notes_on_the_results": {"notes": ["The bands have a gap of 3.84 eV, against a gap of 3.84 eV without spin–orbit coupling.", "Within 0.3 eV of their bottom, the conduction bands have minima at Γ (one valley).", "The remaining notes are on the crystal's structure and ground state.", "Learned potentials relaxed some other structures of this formula and put them higher, and DFT didn't calculate them, so one may still be lower."], "on_the_method": {"known_error": "In our only tests with gaps over 1 eV in r²SCAN, on three oxides and TiCoSb, whose gaps reach 2.2 eV, it fell short of all 14 measured coefficients, typically by a third."}}, "run_times": {"this_property": ["r²SCAN+SOC single point with band energies, 3 runs (22 atoms, 36 k-points): from 38 s (bands at 32 k-points) to 55 s (bands at 96 k-points) on 16 vCPUs (AMD EPYC), summing to 2.2 min.", "BoltzTraP2, band interpolation and Boltzmann transport (22 atoms, 13 bands, 146 irreducible k-points): 5 s on 4 vCPUs (Intel Xeon).", "BoltzTraP2, band interpolation and search for valleys (22 atoms, 13 bands, 146 irreducible k-points): 2 s on 4 vCPUs (Intel Xeon).", "Together these used 36 vCPU-minutes."]}}